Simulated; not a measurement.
{"formula": "ZnWO4", "space_group": "P2/c", "property": "relaxed structure and ground state", "method": {"name": "LAK", "program": "VASP 6.6.1", "in_general": "The crystal is relaxed with density functional theory in VASP, a plane-wave PAW code, using LAK, a meta-GGA functional, with spin. DFT starts from a learned potential's guess (PET-MAD or PET-OMat) where that lies near the starting structure, and from the starting structure too where the guess goes far. A few collinear magnetic orders are tried wherever a moment survives, and the relaxation keeps the starting symmetry unless such an order lowers it. All this is at 0 K, for perfectly ordered crystals, without zero-point energy, spin–orbit coupling, a Hubbard U or long-range dispersion forces. VASP gives the energies, forces and stresses, and our own optimiser moves the atoms and the cell, with the stress corrected for the finite cutoff."}, "values": {"volume_Å3_per_atom": 11.23, "density_g_per_cm3": 7.72, "formation_energy_eV_per_atom": -2.246, "band_gap_eV": 3.49, "least_direct_gap_eV": 3.52, "magnetic_order": "none"}, "structure": {"cell": {"a": 4.709, "b": 5.794, "c": 4.94, "beta": 90.74}, "sites": [["Zn", "2e", 0, 0.1857, 0.25], ["W", "2f", 0.5, 0.6852, 0.25], ["O", "4g", 0.2452, 0.1246, 0.5962], ["O", "4g", 0.2842, 0.3946, 0.0605]], "relaxed_in": "LAK", "starting_structure": "a measured one from the Crystallography Open Database", "before_relaxation": {"space_group": "P2/c", "cell": {"a": 4.699, "b": 5.729, "c": 4.937, "beta": 90.61}, "sites": [["Zn", "2e", 0, 0.184, 0.25], ["W", "2f", 0.5, 0.6826, 0.25], ["O", "4g", 0.2435, 0.1223, 0.6004], ["O", "4g", 0.2831, 0.3949, 0.0637]]}}, "measured": ["Measured at 293 K: a = 4.699 Å, b = 5.729 Å, c = 4.937 Å and β = 90.61° (Acta Chemica Scandinavica, 1999; COD 1520641). The relaxed volume is 1.4% larger. In the measured cell, the relaxed fractional coordinates put every atom within 0.03 Å of its measured place."], "notes_on_the_results": {"notes": ["Relaxed ZnWO₄: space group P2/c, 12 atoms in the primitive cell, 11.23 Å³ per atom, 7.72 g/cm³", "Neighbours: Zn has 6 O (2 at 2.04, 2 at 2.08 and 2 at 2.27 Å) [ZnO₆ octahedron, uneven bonds, angles 75 to 107°]. W has 6 O (2 at 1.79, 2 at 1.91 and 2 at 2.17 Å) [WO₆ octahedron, uneven bonds, angles 74 to 104°]. O1 has 1 W at 1.79 Å and 2 Zn at 2.08 and 2.27 Å. O2 has 2 W at 1.91 and 2.17 Å and 1 Zn at 2.04 Å. The shortest W–W distance is 3.27 Å, Zn–Zn 3.28 Å and Zn–W 3.47 Å.", "Formation energy: −2.246 eV per atom, from hcp Zn (space group P6_3/mmc), bcc W (space group Im-3m) and O₂ molecules.", "Magnetism: no moments survive from a start with parallel spins.", "Band gap (LAK): 3.49 eV, indirect, from a point near k = (0.03, 0.11, −0.27) to the zone-boundary point k = (0, 0.5, 0). The least direct gap is 3.52 eV, at the zone-boundary point k = (0, 0.5, 0). Here k is in the reciprocal axes of the conventional cell."]}, "run_times": {"this_calculation": ["VASP, LAK single point, 2 runs (12 atoms): 3.0 min (144 k-points) and 11 min (36 k-points, spin-polarised, light settings) on 4 vCPUs (AMD EPYC).", "The learned potential PET-OMat, finite-difference Hessian to precondition DFT's relaxation, 2 runs (12 atoms): 9 to 12 s each on 4 vCPUs (AMD EPYC).", "VASP, LAK relaxation, 2 runs (12 atoms): 2.6 min (36 k-points, 4 steps) and 6.1 min (144 k-points, 3 steps) on 16 vCPUs.", "VASP, LAK single point with band energies (12 atoms, 72 k-points, bands at 214 k-points): 5.8 min on 16 vCPUs (AMD EPYC).", "Together these used 4.8 vCPU-hours."]}}